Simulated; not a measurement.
{"formula": "CoV2O6", "space_group": "P-1", "property": "lattice thermal conductivity", "of": {"temperature_K": 600}, "method": {"name": "the phonons' Boltzmann equation with three-phonon, four-phonon and isotope scattering but none by spins, and wave-like tunnelling between branches, on forces from r²SCAN+U", "program": "The DFT code, phono3py 4.13 and FourPhonon 1.3, with our own scripts for the force constants", "known_error": "In our test of r²SCAN near 300 K on 7 crystals with such strongly damped phonons, it was typically a factor of 1.4 from the measured value, and mostly too low. None of those was a metal or a magnet, or held hydrogen."}, "notes": ["The conductivity is a mean over directions, for the perfect lattice as it is at 0 K, whether or not that survives to this temperature.", "The force constants were fitted to the forces in 142 randomly displaced supercells, with Born charges found by perturbation theory with PBEsol+U, on the crystal as relaxed in that, with a U of 3.32 eV on Co and 2.4 eV on V.", "The forces are those of the ferromagnetic state that was calculated, at 0 K. Heat that the spins carry is left out, and so is their scattering of phonons. That scattering would lower the lattice's part, above all where the spins are disordered. In our test at 300 K, MnF₂, MnO and MnTe, and NiO and Fe₂O₃ with a U, came out at 0.7 to 1.4 times their measured conductivities, but Cr₂O₃ at 3.4 times.", "The strongest bonds set the cubic forces' share, which says little of a loosely held atom.", "The carriers' medians are weighted by the heat that each mode carries, and that of the free path needn't be the product of the other two. These medians follow whichever modes still carry the heat, so more scattering can raise them.", "Branches are counted from the lowest at each wavevector.", "The phonons' mesh has 225 wavevectors, and a listed mode's share of the heat is that of all its equivalent wavevectors together. The modes nearest Γ also stand for the longer waves that the mesh misses, so their shares, and those of the lowest frequencies, depend on the mesh.", "Tunnelling between branches is in the conductivity, and is left out of the shares of the heat and of the medians.", "An element's sites are numbered in the order in which the structure lists them.", "The heat capacity and the diffusivity too are the vibrations' alone.", "Wavevectors q are in the reciprocal axes of the conventional cell.", "The remaining notes are on the crystal's structure and ground state.", "In our tests on oxides, the gap in r²SCAN with a U missed measured ones by 0.5 eV on average, and was about as often too wide as too narrow.", "r²SCAN+U can choose the wrong magnetic order, or give one to a crystal that really has none."], "caution": "Some of these results are doubtful; see the notes after them.", "values": {"conductivity_W_per_m_K": 2.7, "conductivity_by_axis_W_per_m_K": {"a": 2.7, "b": 2.7, "c": 2.8}, "principal_conductivities_W_per_m_K": [2.2, 2.8, 3.1], "isotopically_pure_conductivity_W_per_m_K": 2.7, "conductivity_in_100_nm_grains_W_per_m_K": 2.4, "conductivity_by_axis_within_one_100_nm_grain_W_per_m_K": {"a": 2.4, "b": 2.4, "c": 2.5}, "frequency_below_which_heat_is_carried_in_100_nm_grains_cm-1": {"50%": 78, "90%": 326}, "percent_of_heat_by_the_lowest_three_branches_in_100_nm_grains": 65, "lattice_thermal_diffusivity_mm2_per_s": 0.8, "isochoric_heat_capacity_MJ_per_m3_K": 3.39, "heat_carriers": {"median_free_path_nm": 11, "median_speed_km_per_s": 3.4, "median_lifetime_ps": 2.9, "percent_of_heat_capacity_that_carries_half_the_heat": 0.62}, "frequency_below_which_heat_is_carried_cm-1": {"50%": 71, "90%": 285}, "percent_of_heat_by_frequency_cm-1": {"0 to 100": 70, "100 to 200": 16, "200 to 300": 5, "300 to 400": 3, "400 to 500": 1, "500 to 600": 1, "over 600": 5}, "percent_of_heat_by_branch": {"1": 22, "2": 28, "3": 20, "4": 3, "5": 3, "6": 2, "7 to 81": 22}, "modes_that_carry_the_most_heat": [{"branch": 3, "at": "q = (0, 0, 1/5)", "equivalent_wavevectors": 2, "frequency_cm-1": 48, "speed_km_per_s": 6.1, "lifetime_ps": 8.6, "percent_of_heat": 3.5}, {"branch": 3, "at": "q = (0, 1/5, 0)", "equivalent_wavevectors": 2, "frequency_cm-1": 63, "speed_km_per_s": 6.5, "lifetime_ps": 5.9, "percent_of_heat": 3.4}, {"branch": 2, "at": "q = (0, 0, 1/5)", "equivalent_wavevectors": 2, "frequency_cm-1": 32, "speed_km_per_s": 4.3, "lifetime_ps": 16, "percent_of_heat": 3.2}, {"branch": 1, "at": "q = (1/9, −1/5, 0)", "equivalent_wavevectors": 2, "frequency_cm-1": 42, "speed_km_per_s": 3.6, "lifetime_ps": 18, "percent_of_heat": 2.6}, {"branch": 3, "at": "q = (1/9, 0, 0)", "equivalent_wavevectors": 2, "frequency_cm-1": 49, "speed_km_per_s": 6.1, "lifetime_ps": 6.3, "percent_of_heat": 2.6}, {"branch": 2, "at": "q = (0, 1/5, 0)", "equivalent_wavevectors": 2, "frequency_cm-1": 35, "speed_km_per_s": 3.8, "lifetime_ps": 10, "percent_of_heat": 2.0}, {"branch": 2, "at": "q = (1/9, 0, 0)", "equivalent_wavevectors": 2, "frequency_cm-1": 29, "speed_km_per_s": 3.8, "lifetime_ps": 12, "percent_of_heat": 1.9}, {"branch": 2, "at": "q = (0, 1/5, −1/5)", "equivalent_wavevectors": 2, "frequency_cm-1": 41, "speed_km_per_s": 3.7, "lifetime_ps": 11, "percent_of_heat": 1.9}], "heat_capacity_weighted_anharmonic_linewidth_percent_of_frequency": 4.3, "cubic_forces_at_classical_thermal_displacements_percent_of_harmonic": 21, "four_phonon_percent_of_heat_carrying_phonons_scattering": 12, "tunnelling_percent_of_conductivity": 30}, "structure": {"cell": {"a": 4.799, "b": 7.198, "c": 8.866, "alpha": 102.11, "beta": 90.15, "gamma": 93.88}, "sites": [["Co", "1a", 0, 0, 0], ["Co", "2i", 0.0137, 0.0143, 0.6671], ["V", "2i", 0.1196, 0.5823, 0.7632], ["V", "2i", 0.4545, 0.7121, 0.1066], ["V", "2i", 0.4583, 0.7122, 0.4687], ["O", "2i", 0.1076, 0.8211, 0.8009], ["O", "2i", 0.172, 0.8446, 0.1405], ["O", "2i", 0.173, 0.8438, 0.48], ["O", "2i", 0.2029, 0.5237, 0.2536], ["O", "2i", 0.2981, 0.5252, 0.5858], ["O", "2i", 0.2976, 0.5273, 0.9224], ["O", "2i", 0.3412, 0.1686, 0.3936], ["O", "2i", 0.3443, 0.1676, 0.9897], ["O", "2i", 0.3654, 0.2171, 0.7011]], "relaxed_in": "r²SCAN+U (U = 2.3 eV on Co and 1 eV on V)", "starting_structure": "a measured one from the Crystallography Open Database"}, "ground_state": {"method": "r²SCAN+U", "program": "dft", "energy_above_hull_meV_per_atom": 0, "magnetic_order": "ferromagnetic", "kind_of_order_is_decided_in_this_method": false}, "notes_on_the_results": {"notes": ["The direction of the lowest principal value lies 43° from the normal to a and c.", "The conductivity would be 11% higher without four-phonon scattering, and unchanged in the relaxation-time approximation.", "Our own correction for the longest sound waves, which phono3py's mesh samples poorly, gives 12% of the conductivity.", "The grains' walls are taken to scatter every phonon. The conductivity in grains includes 0.82 W/(m K) of tunnelling, which was calculated again with the walls' scattering added to the modes' widths. The values by axis within one grain include tunnelling.", "Tunnelling isn't calculated again for the mean values without four-phonon scattering and with one isotope of each element, but is held at 0.82 W/(m K).", "By the fitted force constants, the lowest optical mode at Γ is 101 cm⁻¹, with 38% of its kinetic energy on Co (25% on Co1 and 14% on Co2), 34% on V (18% on V2 and 14% on V3) and 28% on O; and the lowest mode of the waves that double the cell, at q = (0, 0, 1/2), is 61 cm⁻¹, with 38% of its kinetic energy on V (25% on V3 and 11% on V1), 35% on O and 27% on Co (27% on Co2). A mode can be low because its atoms are heavy, so these shares needn't show which atom is held most loosely.", "At 600 K its phonons are strongly damped. Heat then also shifts their frequencies, which is left out, and can change the value by a third or more.", "A separate calculation of its harmonic spectrum, by frozen waves, found no imaginary mode at its own wavevectors.", "The remaining notes are on the crystal's structure and ground state.", "The magnetic order is undecided, since the lowest states are too close to rank with confidence."]}, "run_times": {"this_property": ["Drawing of randomly displaced supercells: 8 s on 4 vCPUs (AMD EPYC).", "r²SCAN+U single point, 146 runs (spin-polarised): from 33 s (81 atoms, 2×2×2 k-mesh) to 12 min (135 atoms, 6 k-points) on 16 vCPUs, summing to 5.4 h.", "PBEsol+U single point (27 atoms, 36 k-points, spin-polarised): 16 s on 16 vCPUs (AMD EPYC).", "PBEsol+U single point, 2 runs (27 atoms, spin-polarised): 35 s (36 k-points) and 2.9 min (160 k-points) on 4 vCPUs (Intel Xeon 6975P-C).", "PBEsol+U search for the lowest filling of the orbitals (27 atoms, 12 k-points, spin-polarised, light settings): 12 min on 4 vCPUs (Intel Xeon Platinum 8488C).", "PBEsol+U relaxation (27 atoms, 36 k-points, spin-polarised, 7 steps): 63 s on 4 vCPUs (Intel Xeon 6975P-C).", "PBEsol+U single point with band energies (27 atoms, 160 k-points, bands at 131 k-points, spin-polarised): 6.9 min on 4 vCPUs (AMD EPYC 7R43).", "PBEsol+U single point with band energies (27 atoms, 160 k-points, bands at 52 k-points, spin-polarised): 4 s on one H100 GPU.", "PBEsol+U DFPT permittivity and Born charges with their ground state (27 atoms, 60 k-points, 160-point k-mesh for the field's response in a reduced basis, spin-polarised): 8.9 min on 32 vCPUs (Intel Xeon).", "phono3py and FourPhonon, phonon Boltzmann transport with three-phonon scattering and randomly sampled four-phonon processes, after a fit of force constants to given forces (27 atoms, 225 three-phonon q-points): 23 min on 16 vCPUs (AMD EPYC).", "Together these used 98 vCPU-hours and 4 s of an H100."]}}